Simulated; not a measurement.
{"formula": "HgPuBr6", "space_group": "C2/m", "property": "refractive index and optical absorption", "method": {"name": "r²SCAN+rVV10 by independent particles, moved to HSE06's gap, without excitons, local fields, phonons or spin–orbit coupling", "program": "dft", "known_error": "We have no test on magnets, and in our tests on 54 other crystals with direct gaps over 1.2 eV, it missed the refractive index measured below the gap by 3% on average."}, "notes": ["Spin–orbit coupling, which is left out, splits a partly filled f shell, and may change the gap and this spectrum markedly.", "The onsets share the error of HSE06's gap. We have no test on such magnets, and in our tests on four magnetic dioxides of actinides HSE06 missed the measured gap by 0.3 eV on average.", "Coordinates of k are in the reciprocal axes of the conventional cell.", "The remaining notes are on the crystal's structure and ground state.", "A partly filled 5f shell has several states in r²SCAN, and a calculation can end in one that is up to 0.1 eV per atom above the lowest, with another gap and another ranking of the magnetic orders.", "r²SCAN puts the filled 5f levels of plutonium too high and the empty ones too low, so the real gap may be much wider than r²SCAN's, as it was by 1.5 to 2 eV in our tests of three dioxides.", "r²SCAN+rVV10 can choose the wrong magnetic order, or give one to a crystal that really has none."], "caution": "The crystal's structure or ground state is in some doubt; see the notes after the results.", "values": {"refractive_index_at_long_wavelengths": 2.21, "electronic_permittivity": 4.88, "refractive_index_at_589_nm": 2.43, "refractive_index_at_589_nm_by_polarisation": {"at 49° from a": 2.36, "along b": 2.35, "at 29° from c": 2.6}, "birefringence_at_long_wavelengths": 0.148, "birefringence_at_589_nm": 0.252, "abbe_number": null, "onset_of_direct_absorption_at_1_per_μm_eV": 1.78, "onset_above_band_gap_eV": 0.27, "onset_of_direct_absorption_at_10_per_μm_eV": 2.23, "direct_absorption_at_589_nm_per_μm": 6.8, "efficiency_of_an_ideal_solar_cell_0.5_μm_thick_by_direct_absorption_percent": 23.7}, "structure": {"cell": {"a": 6.926, "b": 11.573, "c": 6.927, "beta": 110.44}, "sites": [["Hg", "2a", 0, 0, 0], ["Pu", "2d", 0, 0.5, 0.5], ["Br", "4i", 0.2618, 0, 0.7378], ["Br", "8j", 0.2454, 0.1679, 0.2455]], "relaxed_in": "r²SCAN+rVV10", "starting_structure": "a calculated one from the Alexandria database"}, "ground_state": {"method": "r²SCAN+rVV10", "program": "dft", "energy_above_hull_meV_per_atom": 48, "magnetic_order": "ferromagnetic", "kind_of_order_is_decided_in_this_method": false}, "notes_on_the_results": {"notes": ["Every transition is moved up by 0.77 eV, which makes the least direct gap 1.57 eV, as in HSE06. The band gap in HSE06 is 1.50 eV, and without phonons nothing is absorbed between the two.", "The transition across r²SCAN+rVV10's least direct gap, at a point near k = (0.54, 0, −0.53), is forbidden or nearly so: its Kane energy 2|p|²/m is under 0.01 eV. The first transition at that point whose mean Kane energy is 1 eV or more lies 1.88 eV higher.", "The polarisations' onsets lie close together: their spread, from where one reaches 1 per μm to where all do, is 0.05 eV.", "Up to 9 eV, the mean ε₂, smoothed by 0.1 eV, has 5 peaks, of which the lowest in energy and the most prominent are 2.1 at 2.3 eV, 3.6 at 3.6 eV, 4.7 at 5.9 eV and 3.5 at 7.1 eV.", "Light of 589 nm lies above the direct gap, so the index there is the real part of a complex one, which we haven't tested and which can change fast with the wavelength. The mean index doesn't rise from 656 nm to 486, where it is 2.50 and 2.15, so it has no Abbe number.", "Sunlight (AM1.5G) offers 28.8 mA/cm² above the band gap of 1.50 eV, of which a film 500 nm thick on a mirror, with no reflection at its front, absorbs 21.4 by direct transitions. With only the radiative loss of a perfect absorber with that gap, a film's efficiency would be 23.7%.", "In a magnet one shift for all transitions is crude, and those within an ion's own shell, which colour many such crystals, are missing. Local fields would lower the index and the absorption most for light polarised perpendicular to its layers. In our tests on four layered semiconductors, that index less the one within the layers was 0.2 to 0.6 too high, so a large birefringence may be half the real one, and a small one many times too small or of the wrong sign. With Pu, spin–orbit coupling could lower the edge by anything from almost nothing to about 1.2 eV, and no value from this spectrum is corrected for that. If p, d or f levels of Hg and Pu form a band edge, spin–orbit coupling mixes them, which can brighten a weak or forbidden transition, though not one that parity forbids. r²SCAN+rVV10 misplaces the f levels of Pu, so the transitions from or to them are unreliable.", "The remaining notes are on the crystal's structure and ground state.", "The ground state's moments on plutonium are the spins alone, without the orbital moments that spin–orbit coupling brings. The real moments on plutonium, and their order, may be quite different, or they may vanish.", "The magnetic order is undecided, since the lowest states are too close to rank with confidence.", "The gap depends on the order: in r²SCAN+rVV10 and on the same k-points, another state, with opposed spins and no net moment, has a gap that is 0.07 eV wider."]}, "run_times": {"this_property": ["HSE06 single point with band energies, 2 runs (8 atoms, 3×3×3 k-mesh, bands at 8 k-points, spin-polarised): 4.6 to 7.1 min each on 16 vCPUs (Intel Xeon).", "PBEsol+U single point, 2 runs (8 atoms, 12 k-points, spin-polarised): 10 to 81 s each on 4 vCPUs (Intel Xeon).", "PBEsol+U search for the lowest filling of the orbitals (8 atoms, 12 k-points, spin-polarised, light settings): 98 s on 4 vCPUs (Intel Xeon).", "r²SCAN+rVV10 single point with independent-particle optics, 2 runs (8 atoms, 180 k-points, spin-polarised): 66 s (1 k-point for the optics, 26 empty bands) and 5.4 min (58 empty bands, k·p interpolation between the k-points) on 16 vCPUs (Intel Xeon).", "Together these used 5.1 vCPU-hours."]}}